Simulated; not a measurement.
{"formula": "BeO", "space_group": "P6_3mc", "property": "a dopant's or impurity's charge states, levels and formation energy", "of": {"defect": "F on O's site"}, "series": ["Guests on O's site in BeO (P6_3mc)", "F on O's site in different crystals"], "results": {"r²SCAN": {"method": {"name": "r²SCAN supercell at one k-point, searched from several starting structures in PBEsol, corrected for its size, and set against HSE06's band edges, with the energies of the states that are stable or nearly so from a larger supercell of 224 atoms", "program": "VASP 6.6.1 for the supercells and the alignment of the band edges, and our DFT code for the host's permittivities, gap in HSE06 and competing phases, with our own scripts for the search, the relaxations and the size correction", "known_error": "As it's run here, 16 levels of single donors were 0.12 eV from measured ones on average, or 39% of their mean depth. It gave no value for 4 more, which may be the harder ones. The tests of the method as it's run here weren't blind: the calculation, and our rules for which values count, were refined after results on those cases had been seen, though nothing was fitted to them. With earlier builds and no larger supercell, a blind test missed our pass mark on 20 donors, whose depths were 0.15 eV from measured ones on average (75% of the mean depth). Formation energies were checked only for 8 interstitial 3d metals in Si, and were 0.43 eV (16%) from measured ones on average, and mostly too low.", "formation_energies": "They are VASP's, all lowered by 0.02 eV, which is our DFT code's difference from it on single points at a charge of +1, each with its own elements. That is because VASP's PAW files here are lighter. At a charge of −3 the shifted energy still lies about 0.13 eV above our DFT code's."}, "values": {"host_band_gap_in_HSE06_eV": 9.56, "stable_charges": [1, -1], "further_charges_may_be_stable": true, "transition_levels": [{"charges": "+1/-1", "above_valence_band_eV": 7.98, "below_conduction_band_eV": 1.59}], "formation_energy_with_fermi_level_at_valence_band_top_eV": {"+1": -4.02, "0": 4.37, "-1": 11.93}, "formation_energy_with_fermi_level_in_mid_gap_eV": 0.76, "growth_for_these_energies": {"favours_the_defect": "most", "chemical_potentials_from_elements_at_0_K_eV": {"F": -5.26, "O": -5.95}, "in_equilibrium_with": ["elemental Be", "solid BeF₂ from the Materials Project"]}, "capture_of_a_carrier": {"charge_before": -1, "captures": "hole", "zero_phonon_line_eV": 7.56, "relaxation_energy_eV": 2.53, "mean_phonon_energy_meV": 92, "huang_rhys_factor": 27.6, "classical_barrier_to_nonradiative_capture_eV": 2.5, "emission_peak_if_radiative_eV": 5.03, "emission_width_at_300_K_eV": 1.17}}, "bader_charges": {"method": "Bader's partition of r²SCAN's density in our DFT code, on VASP's structures and spins, in units of e. They are usually much smaller than formal charges.", "doubt": "For this defect, or for many in silicon, our DFT code warned of the partition, or left some electrons in basins without a nucleus. So all these charges may be far off.", "by_the_cell's_charge": {"+1": {"guest": -0.94, "atom_that_it_replaces": -1.76, "nearest_neighbours": [{"element": "Be", "count": 4, "mean_charge": 1.76, "in_the_perfect_crystal": 1.76}]}, "−1": {"guest": -1.01, "atom_that_it_replaces": -1.76, "nearest_neighbours": [{"element": "Be", "count": 3, "mean_charge": 1.74, "in_the_perfect_crystal": 1.76}]}, "−3": {"guest": -1.0, "atom_that_it_replaces": -1.76, "nearest_neighbours": [{"element": "Be", "count": 3, "mean_charge": 1.68, "in_the_perfect_crystal": 1.76}]}}}, "second_code": {"method": "Our DFT code repeated the stable states in r²SCAN as single points on VASP's structures and spins, with its own PAW files and its own energies of the elements. It then searched each for a lower electronic state, with the spin free and the atoms held. The structures, the band edges, any change in a larger supercell and any hydrogen-like estimate are taken from the first calculation, so those aren't checked.", "levels_above_valence_band": {"(+1/−1)": {"VASP_eV": 7.98, "dft_eV": 7.94, "difference_as_percent_of_the_gap": -0.4}}, "formation_energy_from_the_elements_in_mid_gap": {"VASP_eV": 1.47, "dft_eV": 1.45, "difference_as_percent": -1.5}, "search_by_charge": {"+1": "It found no state more than 0.05 eV lower.", "−1": "It found no state more than 0.05 eV lower.", "−3": "It found no state more than 0.05 eV lower."}}, "g0w0": {"method": "Our DFT code ran G₀W₀ from r²SCAN, without spin–orbit coupling, on the host's own cell, with a k-mesh of 5×5×3, and on the defect's closed shells, with the supercell's 104 sites and one k-point. A closed shell's quasiparticle gives the level with the atoms held, and our own code corrects that for the cell's size, taking its charge as a point. VASP's energy of the relaxation that follows is added where an electron leaves, and subtracted where one arrives. A level that takes several electrons at once is the mean of its steps. These levels weren't converged in the cell's size or checked against measurements, and a d or f level can depend strongly on the functional from which G₀W₀ starts.", "host's_gap_eV": 11.27, "levels": {"(+1/−1)": {"r²SCAN's_level_as_percent_of_HSE06's_gap": 83, "G₀W₀'s_level_above_its_valence_band_eV": 8.88, "as_percent_of_its_gap": 79, "steps": [{"from_charge": 1, "to_charge": 0, "G₀W₀'s_level_with_the_atoms_held_eV": 10.82, "r²SCAN's_relaxation_energy_eV": 1.3, "change_in_a_larger_supercell_eV": 0.01}, {"from_charge": -1, "to_charge": 0, "G₀W₀'s_level_with_the_atoms_held_eV": 5.73, "r²SCAN's_relaxation_energy_eV": 2.53, "change_in_a_larger_supercell_eV": -0.04}]}}}}, "HSE06": {"method": {"name": "HSE06 supercell at one k-point, with the atoms relaxed from where r²SCAN left them after a search in PBEsol, and corrected for its size, with r²SCAN's changes of energy in a larger supercell of 224 atoms", "program": "Our DFT code, after the semilocal runs in VASP 6.6.1, with our own scripts for the search, the relaxations and the size correction", "known_error": "As it's run here, 19 levels of single donors were 0.10 eV from measured ones on average, or 32% of their mean depth. It gave no value for 1 more, which may be the harder ones. The tests of the method as it's run here weren't blind: the calculation, and our rules for which values count, were refined after results on those cases had been seen, though nothing was fitted to them. With an earlier build of VASP, no larger supercell and the atoms held, a blind test missed our pass mark on 20 donors, whose depths were 0.13 eV from measured ones on average (59% of the mean depth)."}, "values": {"host_band_gap_eV": 9.56, "stable_charges": [1, -1], "further_charges_may_be_stable": true, "transition_levels": [{"charges": "+1/-1", "above_valence_band_eV": 7.78, "below_conduction_band_eV": 1.79}]}}, "DD-RSH-CAM": {"method": {"name": "DD-RSH-CAM supercell at one k-point, with the atoms relaxed from where r²SCAN left them after a search in PBEsol, and corrected for its size, with r²SCAN's changes of energy in a larger supercell of 224 atoms", "program": "Our DFT code, after the semilocal runs in VASP 6.6.1, with our own scripts for the search, the relaxations and the size correction", "known_error": "As it's run here, 20 levels of single donors were 0.15 eV from measured ones on average, or 50% of their mean depth, and mostly too deep. The tests of the method as it's run here weren't blind: the calculation, and our rules for which values count, were refined after results on those cases had been seen, though nothing was fitted to them. With an earlier build of VASP, no larger supercell and the atoms held, a blind test missed our pass mark on 17 donors, whose depths were 0.19 eV from measured ones on average (79% of the mean depth)."}, "values": {"host_band_gap_eV": 11.66, "stable_charges": [1, -1], "further_charges_may_be_stable": true, "transition_levels": [{"charges": "+1/-1", "above_valence_band_eV": 9.24, "below_conduction_band_eV": 2.42}]}}}, "agreement": "The functionals r²SCAN, HSE06 and DD-RSH-CAM agree that this defect can turn positive (a donor level) or negative (an acceptor level), and that it is stable at a charge of +1 and −1. A level counts here however deep it is, and needn't dope the crystal. Further charges may be stable in each. The one level that can be compared is (+1/−1): r²SCAN, HSE06 and DD-RSH-CAM put it 83%, 81% and 79% of the way up their gaps, and differ by 4% of the gap. These results aren't independent: the hybrids start from r²SCAN's structures and spins, or from each other's, and try no other charge, and r²SCAN takes HSE06's band edges.", "formation_energy_from_the_elements_in_mid_gap": {"about": "The guest comes from its element at 0 K, and any atom that it replaces returns to its own, so no compound limits their chemical potentials. The Fermi level is in the middle of HSE06's gap, and each method has its own lowest charge there. The elements have r²SCAN's structures and magnetic orders in each method, but for weak moments and moves worth under 0.05 eV, and any change that r²SCAN found in a larger supercell is added in each, except as the notes on HSE06 say. Unless it's noted otherwise, the r²SCAN and rev-vdW-DF2 values are VASP's, shifted by our DFT code's difference from it on single points in r²SCAN. The HSE06 value comes from the same code and supercells as its levels, with no dispersion forces. The rev-vdW-DF2 value comes from single points in VASP on r²SCAN's structures and spins, at each charge within 0.5 eV of the lowest in r²SCAN. HSE06's and rev-vdW-DF2's formation energies haven't been checked against measurements.", "r²SCAN": {"program": "VASP, shifted towards our DFT code", "charge": 1, "energy_eV": 1.45}, "HSE06": {"program": "our DFT code", "charge": 1, "energy_eV": 1.51, "by_charge_with_fermi_level_at_valence_band_top_eV": {"+1": -3.27, "−1": 12.29}}, "rev-vdW-DF2": {"program": "VASP, shifted towards our DFT code", "charge": 1, "energy_eV": 1.68}, "agreement": {"on_the_sign": "they agree", "spread_eV": 0.23, "spread_as_percent_of_the_mean_size": 15}}, "explaining_quantities": {"about": "These are for the first supercell, and the charges that came out stable, except those whose energy is only an estimate. Each functional relaxes from the last one's structure, and stops once it's predicted to gain under 8 meV more (16 in r²SCAN, after its first step), so distances may be a few hundredths of an Å off its own minimum, or still the last one's. One k-point can split bonds that should be equal, by as much as 6% for a soft centre in a narrow gap, and so a splitting of that size doesn't show a real distortion. A guest's move off its site may be false too. Orbitals are Kohn–Sham ones at the supercell's one k-point, which misses the band edges, and count from that functional's own valence-band top with no correction for the cell's charge, so they aren't transition levels. The nearest atoms needn't all be bonded.", "host_band_edges_on_r²SCAN's_structure_with_the_mean_potentials_aligned": {"r²SCAN": {"valence_band_top_eV": 0.0, "conduction_band_bottom_eV": 8.57}, "HSE06": {"valence_band_top_eV": -0.89, "conduction_band_bottom_eV": 8.67}}, "host_static_permittivity_in_r²SCAN_principal_values": [6.7, 6.7, 7.5], "r²SCAN": {"moments_and_shares": "within VASP's atomic spheres", "nearest_atoms_of_the_replaced_atom_Å": {"Be": [1.64, 1.64, 1.64, 1.65]}, "by_charge": {"+1": {"no_atom_moved_in_this_functional": true, "nearest_atoms_Å": {"Be": [1.8, 1.82, 1.82, 1.83]}, "guest_off_its_site_Å": 0.02, "largest_move_of_a_host_atom_Å": 0.19, "the_cell's_moment_μB": 0, "highest_filled_orbital": {"eV": -0.25, "percent_on_the_guest": 0}, "lowest_empty_orbital": {"eV": 8.6, "percent_on_the_guest": 8}}, "-1": {"nearest_atoms_Å": {"Be": [1.49, 1.76, 1.78], "O": [2.25]}, "guest_off_its_site_Å": 0.81, "largest_move_of_a_host_atom_Å": 0.59, "the_cell's_moment_μB": 0, "highest_filled_orbital": {"eV": 4.79, "percent_on_the_guest": 12}, "lowest_empty_orbital": {"eV": 8.9, "percent_on_the_guest": 2}}, "-3": {"is_settled": false, "nearest_atoms_Å": {"Be": [1.59, 1.62, 1.63], "O": [2.16]}, "guest_off_its_site_Å": 0.95, "largest_move_of_a_host_atom_Å": 1.0, "the_cell's_moment_μB": 0, "highest_filled_orbital": {"eV": 5.05, "percent_on_the_guest": 3}, "lowest_empty_orbital": {"eV": 9.0, "percent_on_the_guest": 4}}}}, "HSE06": {"moments_and_shares": "Hirshfeld's and Voronoi's, in our DFT code", "nearest_atoms_of_the_replaced_atom_Å": {"Be": [1.64, 1.64, 1.64, 1.65]}, "by_charge": {"+1": {"nearest_atoms_Å": {"Be": [1.8, 1.82, 1.83, 1.84]}, "guest_off_its_site_Å": 0.01, "largest_move_of_a_host_atom_Å": 0.2, "the_cell's_moment_μB": 0, "highest_filled_orbital": {"eV": -0.27, "percent_on_the_guest": 0}, "lowest_empty_orbital": {"eV": 9.64, "percent_on_the_guest": 11}}, "-1": {"nearest_atoms_Å": {"Be": [1.49, 1.76, 1.78], "O": [2.25]}, "guest_off_its_site_Å": 0.8, "largest_move_of_a_host_atom_Å": 0.59, "the_cell's_moment_μB": 0, "highest_filled_orbital": {"eV": 5.21, "percent_on_the_guest": 10}, "lowest_empty_orbital": {"eV": 9.95, "percent_on_the_guest": 2}}, "-3": {"is_settled": false, "nearest_atoms_Å": {"Be": [1.59, 1.61, 1.63], "O": [2.17]}, "guest_off_its_site_Å": 0.93, "largest_move_of_a_host_atom_Å": 0.99, "the_cell's_moment_μB": 0, "highest_filled_orbital": {"eV": 5.41, "percent_on_the_guest": 3}, "lowest_empty_orbital": {"eV": 10.04, "percent_on_the_guest": 4}}}}, "DD-RSH-CAM": {"moments_and_shares": "Hirshfeld's and Voronoi's, in our DFT code", "nearest_atoms_of_the_replaced_atom_Å": {"Be": [1.64, 1.64, 1.64, 1.65]}, "by_charge": {"+1": {"nearest_atoms_Å": {"Be": [1.81, 1.82, 1.84, 1.85]}, "guest_off_its_site_Å": 0.01, "largest_move_of_a_host_atom_Å": 0.2, "the_cell's_moment_μB": 0, "highest_filled_orbital": {"eV": -0.29, "percent_on_the_guest": 0}, "lowest_empty_orbital": {"eV": 11.84, "percent_on_the_guest": 9}}, "-1": {"nearest_atoms_Å": {"Be": [1.47, 1.76, 1.79], "O": [2.24]}, "guest_off_its_site_Å": 0.82, "largest_move_of_a_host_atom_Å": 0.6, "the_cell's_moment_μB": 0, "highest_filled_orbital": {"eV": 5.87, "percent_on_the_guest": 9}, "lowest_empty_orbital": {"eV": 12.17, "percent_on_the_guest": 2}}, "-3": {"is_settled": false, "nearest_atoms_Å": {"Be": [1.58, 1.58, 1.67], "O": [2.18]}, "guest_off_its_site_Å": 0.92, "largest_move_of_a_host_atom_Å": 0.97, "the_cell's_moment_μB": 0, "highest_filled_orbital": {"eV": 5.98, "percent_on_the_guest": 3}, "lowest_empty_orbital": {"eV": 12.23, "percent_on_the_guest": 2}}}}}, "structure": {"host": {"relaxed_in": "r²SCAN", "relaxed_by": "our DFT code", "cell": {"a": 2.691, "c": 4.371}, "sites": [["Be", "2b", "1/3", "2/3", 0], ["O", "2b", "1/3", "2/3", 0.3777]], "starting_structure": "a measured one from the Crystallography Open Database"}, "defect_in_r²SCAN": {"supercell_vectors_Å": [[6.727, 6.991, 0.0], [-2.691, 9.321, 0.0], [4.036, 2.33, 8.741]], "the_16_nearest_atoms_from_the_guest_by_charge_Å": {"+1": [["Be", -1.46, -0.85, 0.6], ["Be", 0.01, 1.71, 0.6], ["Be", 0.01, 0.0, -1.82], ["Be", 1.5, -0.86, 0.61], ["O", -1.34, -0.78, -2.17], ["O", 0.01, 1.55, -2.17], ["O", 1.35, -0.78, -2.17], ["O", -2.68, 0.0, 0.01], ["O", -1.33, -0.78, 2.19], ["O", -1.33, -2.33, 0.02], ["O", -1.33, 2.33, 0.01], ["O", 0.01, 1.55, 2.19], ["O", 1.35, -2.32, 0.01], ["O", 1.35, -0.78, 2.19], ["O", 1.35, 2.33, 0.02], ["O", 2.7, 0.0, 0.02]], "-1": [["Be", -0.39, -0.21, -1.42], ["Be", 0.8, -1.01, 1.19], ["Be", -0.49, 1.22, 1.2], ["O", -0.47, 1.39, -1.7], ["O", 0.96, -1.08, -1.72], ["O", 2.26, -0.26, 0.63], ["O", 0.89, 2.1, 0.63], ["Be", -1.8, -1.01, 1.32], ["Be", 2.24, -0.26, -1.03], ["Be", 0.88, 2.09, -1.03], ["O", -1.78, -1.01, -1.6], ["O", 0.88, -2.55, 0.59], ["O", -1.79, 2.06, 0.6], ["Be", 2.22, 1.3, 1.15], ["Be", -0.52, -0.28, 2.76], ["Be", 0.9, -2.57, -1.06]], "-3, not settled": [["Be", -0.75, -1.06, 0.93], ["Be", 0.99, -0.09, -1.27], ["Be", 1.41, 0.63, 0.52], ["O", -2.09, -0.29, 0.44], ["O", -0.67, -1.14, -1.83], ["O", -0.71, 2.17, 0.36], ["Be", -1.95, -0.31, -1.25], ["O", 0.67, 1.37, -1.92], ["Be", -0.62, 2.08, -1.21], ["Be", -1.89, 1.31, 0.93], ["Be", 0.96, -0.2, 2.44], ["O", -0.58, -2.58, 0.42], ["Be", 2.27, -1.03, 1.1], ["O", -0.56, -1.04, 2.53], ["O", -1.93, 1.26, -1.77], ["Be", -0.59, -2.6, -1.25]]}}}, "notes": {"on all the methods": ["Charges from +1 to −3 were calculated, in a supercell of 104 atoms whose images lie 9.7 Å apart. There, at one mean-value k-point, away from Γ, VASP relaxed 77 defect structures with PBEsol, and then, with r²SCAN, the best at each charge that the defect held. A relaxation stops, often at its first step in the second functional, once it is predicted to gain under 4 meV more in the first or 8 meV in the second (16 after its first step), and that gain is counted. One that runs out of steps may have up to 50 meV left. The size correction (after Kumagai and Oba) uses a static permittivity of 6.7 to 7.5 by axis. Of the structures in PBEsol, 52 began from random distortions, at charges of +1, 0, −1, −2 and −3. Where PBEsol left other forms near the best there, the lowest few were relaxed in r²SCAN too. Last, four in PBEsol began from the best structure of a nearby charge. That stage found no clearly lower state that is counted. Since the first supercell's size can decide between close structures, one more of them, at a charge of −3, was relaxed in r²SCAN in a larger one too. No clearly lower state came of that.", "Only the nearest neighbours are listed, so longer bonds may be left out.", "Every value leaves out spin–orbit coupling, which in r²SCAN hardly changes the host's gap.", "The host was relaxed with its symmetry kept. On a coarser k-mesh that both codes took, VASP's gap with the supercell's PAW files differs from our DFT code's in HSE06 by +0.000 eV (+0.0%), and in DD-RSH-CAM by −0.006 eV (−0.1%).", "DD-RSH-CAM's share of exact exchange comes from the electronic permittivity in r²SCAN, and wasn't made self-consistent. Fitted to the screening in the random-phase approximation on r²SCAN's bands, its inverse range is 1.55 Å⁻¹.", "The search can still miss a lower structure. In 91 settled defects of a random sample, twelve further random starting structures at each charge that they held lowered the least energy at some Fermi level by over 0.1 eV in 11, in r²SCAN's first supercell. The median of those falls was 0.4 eV (17% of the gap), and the largest 1.9 eV. Counting unstable charges too, 27 of 424 states fell by over 0.1 eV. This record's values include no such further random structures.", "To scale any error here, 0.1 eV is 1% of this crystal's gap in HSE06. The tests and other runs of ours that the methods' notes cite mostly used earlier builds of the programs."], "on r²SCAN": ["Aligned by the mean electrostatic potential, HSE06's valence-band top lies 0.89 eV below r²SCAN's, and its conduction-band bottom 0.10 eV above r²SCAN's, whose gap is 8.57 eV with the supercell's settings. Unless it is said below, a deep level stays put while those edges move, so its depth changes by that edge's shift.", "With r²SCAN, VASP also relaxed the states that are stable or nearly so in a larger supercell, of 224 atoms whose images lie 12.5 Å apart, and corrected them likewise. That changed their energies by −0.03 eV at +1, −0.03 eV at 0, −0.06 eV at −1, −0.18 eV at −2 and −0.49 eV at −3. The results include those changes, while the structures and the relaxation that follows a capture are the first cell's. Any other charge takes the change of the nearest one that was repeated. Counting from the valence-band top, the first cell alone gave (+1/−1) at 7.99 eV; (−1/−3) at 9.31 eV. Not all of that is settled. A still larger cell might move (−1/−3) by up to as much again, either way. For the charge −3 the larger cell seems to have fallen into a lower form. Relaxed again in r²SCAN from HSE06's structure, the first cell reaches a like one, 0.24 eV below its earlier state. So at that charge r²SCAN's structure, orbitals and any capture are that form's, as are any single points on it, while its energy is still the larger cell's.", "The level (+1/−1) takes more than one electron at once (negative U), and there the charge 0 lies 0.41 eV higher.", "At a charge of +1, it has 4 Be at 1.80 to 1.83 Å, where O had 4 Be at 1.64 Å. At a charge of −1, it has 3 Be at 1.49 to 1.78 Å, where O had 4 Be at 1.64 Å (of which 1 Be is now 2.45 Å away), and lies 0.8 Å off the site. At a charge of −3, it has 3 Be at 1.59 to 1.63 Å, where O had 4 Be at 1.64 Å (of which 1 Be is now 2.72 Å away), and lies 0.9 Å off the site, and 2 Be atoms have moved 0.7 to 1.0 Å off their sites.", "At a charge of −1 the defect can capture a hole from the valence-band top, which frees 7.56 eV. The atoms then move, by 2.4 amu^½ Å in mass-weighted distance, and give 2.53 eV to phonons, so the emission peaks at 5.03 eV. Of that relaxation, 0.43 eV is the correction for the cell's size, mostly for the ions' polarisation beyond it. The motion and its forces are only those within the cell. By the forces that set off that motion, the phonons' mean energy is 92 meV, and so the Huang–Rhys factor is 28. That makes the band 1.14 eV wide at half its height in the cold, and 1.17 eV at 300 K. The two states' parabolas cross 2.5 eV up, which is the classical barrier to capture without light. Any error in HSE06's gap passes into these energies. This capture is at the level (0/−1), 7.56 eV above the valence-band top and 2.00 eV below the conduction-band bottom. That isn't among the levels above, since the state at a charge of 0 misses being stable by 0.41 eV where it comes nearest. In that state, with one unpaired electron and 44% of the atoms' spin on one Be, it has 3 Be at 1.60 to 1.72 Å, where O had 4 Be at 1.64 Å (of which 1 Be is now 2.37 Å away), and lies 0.6 Å off the site. Stiff modes rule the phonons' mean energy, so the Huang–Rhys factor is a lower bound. The hole is taken from its band's edge, though by this method it first traps itself in this crystal, by 0.62 eV, which would lower the zero-phonon line by as much. In our tests of an earlier version of this method in GaN, emission peaks were 0.15 to 0.9 eV too low, or 4 to 26% of its gap.", "A charge more negative than −1 would be unusual for this defect, and isn't counted. Its last electrons may be trapped on the host's atoms beside it. Whether a charge more negative than −1 is stable isn't known, since that turns on an energy that this method can't give.", "These numbers aren't settled, and are only for information. With the Fermi level at the valence-band top, the formation energy came out at 21.38 eV at a charge of −2 and 30.13 eV at −3. Counted from the valence-band top, the runs put the level (−1/−3) at 9.10 eV.", "F₂ and O₂ are taken as no richer than at 1000 K and 1 bar, and all else is at 0 K. With the Fermi level less than 4.02 eV above the valence-band top its energy is below zero, so it would form until it had pushed the Fermi level back.", "HSE06 often makes so wide a gap too narrow, by a few tenths of an eV or, in the widest, by over 2 eV, so levels may lie further from one edge or both than is given, and one just inside the true gap may be missed. The edges' error also passes into the formation energies of charged states, and of those with a shallow or localised carrier.", "The chemical potentials rest on energies at 0 K in r²SCAN, by our DFT code, of the elements, the host and any competing phases, each relaxed within its symmetry and searched for lower magnetic states in small cells. Those phases were picked from lists of known and predicted crystals by earlier calculations and learned potentials' estimates, so one may have been missed. Unmeasured cells that seem to be only the host with a little of the guest weren't counted.", "Between the charges +1 and −3 this F's Bader charge changes by only 0.06 e, so the carriers that make that difference probably lie mostly on the host's atoms."], "on HSE06": ["Our DFT code then relaxed the perfect cell and five of the defect's structures in HSE06, on the same lattice. The perfect cell's atoms hardly moved. The valence-band top and the gap of 9.56 eV are HSE06's by our DFT code for the crystal's own cell, whose atoms were relaxed likewise, but on a k-mesh and with its symmetry kept. That hardly changed the gap.", "The study in r²SCAN has these doubts. A charge more negative than −1 would be unusual for this defect, and isn't counted. Its last electrons may be trapped on the host's atoms beside it. Whether a charge more negative than −1 is stable isn't known, since that turns on an energy that this method can't give. The hybrid started only from its structures, so a level beside a charge of −3 isn't settled here either.", "At each structure's end our DFT code searched for a lower electronic state, with the net spin free. The atoms were held in that search, so it can miss a state that is lower only once they have moved. For the states that count it found none more than 0.03 eV lower.", "With r²SCAN, VASP also relaxed the states that are stable or nearly so in a larger supercell, of 224 atoms whose images lie 12.5 Å apart, and corrected them likewise. That changed their energies by −0.03 eV at +1, −0.03 eV at 0, −0.06 eV at −1, −0.18 eV at −2 and −0.49 eV at −3. HSE06 wasn't run in that cell, and its energies at those charges are given the same changes. A still larger cell might move a level by up to as much again, either way. Any other charge takes the change of the nearest one that was repeated. An exception is a charge of −3, where HSE06's energy is changed by −0.25 eV instead. There the larger cell seems to have fallen into a lower form that HSE06's cell already has, and whose gain would otherwise count twice. Relaxed in r²SCAN from HSE06's structure, and corrected likewise, the first cell too ends below its earlier energy, by at least the part that is left out.", "As the Fermi level rises through the gap, the defect's charge seems to go from +1 to −1, then −3. (+1/−1) lies 7.78 eV above the valence-band top and 1.79 eV below the conduction-band bottom. It takes more than one electron at once (negative U), and there the charge 0 lies 0.45 eV higher. (−1/−3) isn't settled, and came out 8.91 eV above the valence-band top and 0.66 eV below the conduction-band bottom. It takes more than one electron at once (negative U), and there the charge −2 lies 0.47 eV higher.", "Counting from the valence-band top, the study from r²SCAN's energies, in the same gap, has (+1/−1) at 7.98 eV; (−1/−3) at 9.10 eV. Not all of that study's levels are settled.", "At a charge of +1, it has 4 Be at 1.80 to 1.84 Å, where O had 4 Be at 1.64 Å. At a charge of −1, it has 3 Be at 1.49 to 1.78 Å, where O had 4 Be at 1.64 Å (of which 1 Be is now 2.45 Å away), and lies 0.8 Å off the site. At a charge of −3, it has 3 Be at 1.59 to 1.63 Å, where O had 4 Be at 1.64 Å (of which 1 Be is now 2.73 Å away), and lies 0.9 Å off the site, and one Be atom has moved 1.0 Å off its site.", "The defect's own relaxation in HSE06 gained 0.01 eV at +1, 0.01 eV at 0, 0.01 eV at −1, 0.02 eV at −2 and 0.31 eV at −3.", "The following capture's numbers are only for information, and aren't settled, since one of its two states isn't counted as stable. At a charge of −1 the defect can capture a hole from the valence-band top, which frees 7.33 eV. The atoms then move, by 2.5 amu^½ Å in mass-weighted distance, and give 2.40 eV to phonons, so the emission peaks at 4.93 eV. Of that relaxation, 0.43 eV is the correction for the cell's size, mostly for the ions' polarisation beyond it. The motion and its forces are only those within the cell. By the forces that set off that motion, the phonons' mean energy is 91 meV, and so the Huang–Rhys factor is 26. That makes the band 1.10 eV wide at half its height in the cold, and 1.13 eV at 300 K. The two states' parabolas cross 2.5 eV up, which is the classical barrier to capture without light. Any error in HSE06's gap passes into these energies. This capture is at the level (0/−1), 7.33 eV above the valence-band top and 2.24 eV below the conduction-band bottom. That isn't among the levels above, since the state at a charge of 0 misses being stable by 0.45 eV where it comes nearest. In that state, with one unpaired electron and 39% of the atoms' spin on one Be and one F, it has 3 Be at 1.60 to 1.73 Å, where O had 4 Be at 1.64 Å (of which 1 Be is now 2.36 Å away), and lies 0.6 Å off the site.", "HSE06 often makes so wide a gap too narrow, by a few tenths of an eV or, in the widest, by over 2 eV, so levels may lie further from one edge or both than is given, and one just inside the true gap may be missed."], "on DD-RSH-CAM": ["Our DFT code then relaxed the perfect cell and five of the defect's structures in DD-RSH-CAM, on the same lattice. The perfect cell's atoms hardly moved. The valence-band top and the gap of 11.66 eV are DD-RSH-CAM's by our DFT code for the crystal's own cell, whose atoms were relaxed likewise, but on a k-mesh and with its symmetry kept. That narrowed the gap by 0.01 eV. DD-RSH-CAM's share of exact exchange falls from 100% at short range to 34% at long range, which is the inverse of the crystal's electronic permittivity, and is half way between at 0.3 Å.", "The study in r²SCAN has these doubts. A charge more negative than −1 would be unusual for this defect, and isn't counted. Its last electrons may be trapped on the host's atoms beside it. Whether a charge more negative than −1 is stable isn't known, since that turns on an energy that this method can't give. The hybrid started only from its structures, so a level beside a charge of −3 isn't settled here either.", "At each structure's end our DFT code searched for a lower electronic state, with the net spin free. The atoms were held in that search, so it can miss a state that is lower only once they have moved. For the states that count it found none more than 0.03 eV lower.", "With r²SCAN, VASP also relaxed the states that are stable or nearly so in a larger supercell, of 224 atoms whose images lie 12.5 Å apart, and corrected them likewise. That changed their energies by −0.03 eV at +1, −0.03 eV at 0, −0.06 eV at −1, −0.18 eV at −2 and −0.49 eV at −3. DD-RSH-CAM wasn't run in that cell, and its energies at those charges are given the same changes. A still larger cell might move a level by up to as much again, either way. Any other charge takes the change of the nearest one that was repeated. An exception is a charge of −3, where DD-RSH-CAM's energy is changed by −0.27 eV instead. There the larger cell seems to have fallen into a lower form that DD-RSH-CAM's cell already has, and whose gain would otherwise count twice. Relaxed in r²SCAN from DD-RSH-CAM's structure, and corrected likewise, the first cell too ends below its earlier energy, by at least the part that is left out.", "As the Fermi level rises through the gap, the defect's charge seems to go from +1 to −1, then −3. (+1/−1) lies 9.24 eV above the valence-band top and 2.42 eV below the conduction-band bottom. It takes more than one electron at once (negative U), and there the charge 0 lies 0.44 eV higher. (−1/−3) isn't settled, and came out 10.36 eV above the valence-band top and 1.31 eV below the conduction-band bottom. It takes more than one electron at once (negative U), and there the charge −2 lies 0.52 eV higher.", "Counting from the valence-band top, the study from r²SCAN's energies, in HSE06's gap of 9.6 eV, has (+1/−1) at 7.98 eV; (−1/−3) at 9.10 eV. That puts (+1/−1) 1.59 eV and (−1/−3) 0.47 eV below HSE06's conduction-band bottom. Not all of that study's levels are settled.", "At a charge of +1, it has 4 Be at 1.81 to 1.85 Å, where O had 4 Be at 1.64 Å. At a charge of −1, it has 3 Be at 1.47 to 1.79 Å, where O had 4 Be at 1.64 Å (of which 1 Be is now 2.49 Å away), and lies 0.8 Å off the site. At a charge of −3, it has 3 Be at 1.58 to 1.67 Å, where O had 4 Be at 1.64 Å (of which 1 Be is now 2.72 Å away), and lies 0.9 Å off the site, and 2 Be atoms have moved 0.7 to 1.0 Å off their sites.", "The defect's own relaxation in DD-RSH-CAM gained 0.01 eV at +1, 0.02 eV at 0, 0.04 eV at −1, 0.04 eV at −2 and 0.41 eV at −3.", "The following capture's numbers are only for information, and aren't settled, since one of its two states isn't counted as stable. At a charge of −1 the defect can capture a hole from the valence-band top, which frees 8.80 eV. The atoms then move, by 2.5 amu^½ Å in mass-weighted distance, and give 2.44 eV to phonons, so the emission peaks at 6.36 eV. Of that relaxation, 0.44 eV is the correction for the cell's size, mostly for the ions' polarisation beyond it. The motion and its forces are only those within the cell. By the forces that set off that motion, the phonons' mean energy is 94 meV, and so the Huang–Rhys factor is 26. That makes the band 1.12 eV wide at half its height in the cold, and 1.16 eV at 300 K. The two states' parabolas cross 4.2 eV up, which is the classical barrier to capture without light. Any error in DD-RSH-CAM's gap passes into these energies. This capture is at the level (0/−1), 8.80 eV above the valence-band top and 2.86 eV below the conduction-band bottom. That isn't among the levels above, since the state at a charge of 0 misses being stable by 0.44 eV where it comes nearest. In that state, with one unpaired electron and 39% of the atoms' spin on one Be and one F, it has 3 Be at 1.59 to 1.73 Å, where O had 4 Be at 1.64 Å (of which 1 Be is now 2.40 Å away), and lies 0.6 Å off the site.", "In our tests on oxides of Zn, Cd or main-group metals, DD-RSH-CAM's gap was usually wider than the measured one, in nine of them by 0.7 eV on average. So this gap may be too wide, and levels may lie nearer one edge or both than is given."]}, "run_times": ["HSE06 single point, with a search for lower states, in our DFT code, 2 runs (104 atoms): 123 to 812 s each on 8 vCPUs (AMD EPYC, Intel Xeon).", "HSE06 relaxation, with a search for lower states, in our DFT code, 6 runs (104 atoms): 90 to 1,668 s each on 8 vCPUs (AMD EPYC, Intel Xeon).", "HSE06 band edges of the host in our DFT code, 2 runs (4 atoms): 5 to 6 s each on 16 vCPUs (AMD EPYC).", "HSE06 relaxation of the host's own cell in our DFT code (4 atoms): 7 s on 8 vCPUs (AMD EPYC).", "DD-RSH-CAM single point, with a search for lower states, in our DFT code, 2 runs (104 atoms): 230 to 574 s each on 8 vCPUs (AMD EPYC, Intel Xeon).", "DD-RSH-CAM relaxation, with a search for lower states, in our DFT code, 6 runs (104 atoms): 180 to 2,732 s each on 8 vCPUs (Intel Xeon).", "DD-RSH-CAM band edges of the host in our DFT code (4 atoms): 6 s on 16 vCPUs (AMD EPYC).", "DD-RSH-CAM relaxation of the host's own cell in our DFT code (4 atoms): 14 s on 8 vCPUs (AMD EPYC).", "DD-RSH-CAM band edges of the host in our DFT code (4 atoms): 28 s on 8 vCPUs (Intel Xeon).", "HSE06 single point of a reference in our DFT code, 2 runs (2 atoms): 5 to 10 s each on 8 vCPUs (AMD EPYC).", "r²SCAN single point, with a search for lower states, in our DFT code, 4 runs (104 atoms): 37 to 161 s each on 8 vCPUs (AMD EPYC, Intel Xeon).", "r²SCAN single point of a reference in our DFT code, 2 runs (2 atoms): 5 to 12 s each on 8 vCPUs (AMD EPYC).", "G₀W₀ of the host in our DFT code (4 atoms): 6 s on 16 vCPUs (Intel Xeon).", "G₀W₀ of a doped supercell in our DFT code, 3 runs (104 atoms): 36 to 99 s each on 16 vCPUs (AMD EPYC, Intel Xeon)."]}